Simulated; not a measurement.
{"material": "amorphous Si₆₄Zn₂₄Ti₁₂ oxide", "nominal_atomic_percent": {"O": 63.77, "Si": 23.19, "Ti": 4.35, "Zn": 8.7}, "how_its_cells_were_made": "The learned potential PET-MAD-S 1.6 cooled 6 melts of about 99 atoms (starting temperature 3700 to 4300 K) at 82 to 94 K/ps, with its pressure corrected to DFT's, to 45% of their starting temperature, and then to 300 K in a few ps. VASP, in r²SCAN+rVV10 without spin, then relaxed each glass's atoms and volume at 0 K. Springs kept the hot anions from pairing. So fast a quench leaves more disorder than a real glass has, and the composition may really crystallise or unmix.", "cell": "Number 3 of 6. One cell's values scatter about the glass's.", "atoms_in_the_cell": {"O": 63, "Si": 23, "Ti": 4, "Zn": 9}, "structure": {"method": "A learned potential's quench, last relaxed in r²SCAN+rVV10 by our DFT code.", "cubic_cell_side_angstrom": 11.098, "positions_angstrom": {"O": [[2.61, 0.56, 10.02], [7.29, 6.68, 7.97], [5.25, 0.48, 9.32], [1.51, 4.59, 1.82], [9.6, 6.64, 6.49], [0.7, 6.11, 3.85], [4.14, 2.09, 0.1], [7.66, 10.71, 5.52], [1.05, 9.16, 1.85], [0.76, 1.12, 5.37], [7.24, 7.65, 0.57], [3.93, 4.56, 0.68], [2.16, 10.09, 4.02], [7.69, 0.19, 8.19], [4.81, 2.88, 2.53], [9.54, 9.6, 1.29], [0.92, 2.63, 8.84], [1.13, 8.71, 5.99], [7.77, 7.63, 4.02], [9.53, 2.8, 9.98], [2.22, 2.97, 6.49], [3.5, 7.05, 7.98], [1.82, 5.82, 6.2], [8.7, 2.3, 1.64], [10.18, 4.38, 2.73], [11.01, 7.86, 11.09], [4.92, 8.76, 0.71], [7.64, 5.27, 2.81], [5.34, 7.45, 9.67], [5.49, 6.9, 3.27], [2.5, 4.66, 8.53], [5.3, 3.06, 5.2], [3.51, 9.48, 6.28], [2.48, 9.08, 9.75], [4.05, 5.21, 4.59], [9.55, 6.95, 9.15], [6.62, 5.36, 5.13], [3.19, 1.81, 4.33], [0.58, 2.4, 0.36], [5.78, 0.9, 3.95], [0.39, 10.49, 10.74], [0.43, 0.52, 2.61], [3.62, 2.37, 8.56], [5.46, 9.54, 4.58], [3.2, 7.74, 4.42], [1.09, 10.41, 8.14], [9.58, 6.91, 2.11], [1.08, 6.92, 8.39], [7.28, 9.99, 2.92], [10.2, 8.91, 3.88], [6.35, 3.57, 0.37], [7.41, 1.19, 10.62], [6.83, 9.69, 10.06], [2.19, 6.4, 10.98], [2.88, 0.07, 1.74], [1.1, 3.43, 4.14], [3.18, 6.48, 2.27], [0.15, 4.75, 10.21], [8.79, 4.93, 0.5], [5.97, 9.73, 7.2], [5.06, 4.94, 7.15], [5.34, 7.47, 6.22], [8.56, 8.91, 7.39]], "Si": [[0.62, 4.63, 3.19], [5.08, 9.03, 6.07], [7.56, 10.14, 7.06], [2.27, 3.13, 8.07], [1.61, 10.43, 9.66], [4.0, 1.37, 9.74], [2.67, 5.46, 1.11], [6.63, 10.67, 4.24], [6.14, 8.4, 10.75], [3.93, 6.53, 3.69], [4.74, 2.15, 3.98], [11.09, 3.12, 10.11], [10.97, 9.33, 0.65], [6.83, 0.14, 9.58], [1.65, 10.6, 2.57], [2.29, 6.0, 7.67], [9.06, 5.35, 2.04], [6.96, 6.27, 3.87], [5.24, 4.62, 5.57], [4.91, 3.29, 0.96], [8.79, 7.28, 7.68], [2.45, 8.97, 5.1], [1.79, 2.29, 5.08]], "Ti": [[0.28, 6.51, 9.94], [5.45, 6.61, 7.85], [8.87, 8.68, 2.85], [8.1, 2.82, 0.11]], "Zn": [[3.53, 7.81, 10.68], [0.63, 10.72, 6.35], [0.18, 6.63, 5.76], [0.27, 7.64, 2.88], [10.4, 1.67, 1.78], [5.87, 8.68, 2.37], [8.47, 6.61, 10.71], [2.19, 8.64, 7.84], [2.16, 1.5, 0.81]]}}, "density": {"method": "The volume that VASP's r²SCAN+rVV10 gave after the learned potential's quench.", "known_error": "It was 4% from the measured density (root mean square) in 45 oxide glasses and dense films.", "g_per_cm3": 2.96}, "thermal_conductivity": {"method": "Calculated by the harmonic theory of Allen and Feldman, in r²SCAN+rVV10 without spin, by our plane-wave PAW DFT code. That relaxed the cell's atoms again at its volume, to 0.003 eV/Å, and found its force constants by perturbation theory, at 500 eV and Γ. They were interpolated to 4×4×4 wavevectors, with the long-ranged forces of the Born charges. A mode's diffusivity sums its couplings to the others by the heat flux, and we gave that sum's delta function a Gaussian's standard deviation of 1.4 meV, which is four spacings of the lower half of the modes. The modes have Bose–Einstein statistics, and the structure is frozen at every temperature. Anharmonicity, the long free paths of sound waves, any electrons' heat and a film's interfaces are left out.", "known_error": "It usually reads low, and it failed its check on films. For about 55 bulk oxide glasses at room temperature, it gave a median 0.8 of the measured value, and 0.65 to 1.1 for eight in ten. About a quarter of those were measured as diffusivities, which we multiplied by our own heat capacities. For 19 oxide and nitride films the median was 0.8 too, but that range was 0.5 to 1.6, and it predicted the changes between one laboratory's films no better than assuming none. In–Zn and In–Ga–Zn oxides read 0.45 to 0.75, and no oxide of Hf or Zr could be checked. Other temperatures are nearly unchecked, and the cold values can be much lower still, as Si₃N₄'s was at 100 K.", "at_300_k_w_per_m_k": 0.769, "along_x_y_and_z_at_300_k_w_per_m_k": [0.782, 0.74, 0.786], "by_temperature_w_per_m_k": {"100 K": 0.412, "150 K": 0.557, "200 K": 0.652, "250 K": 0.719, "300 K": 0.769, "400 K": 0.837, "500 K": 0.88, "600 K": 0.908}}, "dielectric_response": {"method": "Perturbation theory in r²SCAN+rVV10 by our DFT code, on a shifted 2×2×2 mesh, with the ions' part from the harmonic modes at Γ. One soft mode can dominate that part in a cell.", "known_error": "These weren't themselves checked against measurements. In 356 oxide cells both constants were a median 2% above those of a method in VASP, whose static constant erred by about 25% against measured oxides. That one was 1.6 to 1.8 times too high for five of nine films with much La or Zr, and only 0.4 to 0.6 of the four highest measured constants, those of Nb₂O₅, SrTa₂O₆, LaLuO₃ and a bismuth borate.", "electronic_dielectric_constant": 2.66, "static_dielectric_constant": 7.88, "mean_born_charges_e": {"O": -1.76, "Si": 3.34, "Ti": 4.06, "Zn": 2.02}}, "run_times": ["r²SCAN+rVV10 relaxation, perturbation theory with a field and Allen–Feldman sums in our DFT code (99 atoms): 528 s on 16 vCPUs (AMD EPYC)."]}